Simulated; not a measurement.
{"property": "capture of carriers at a defect's level", "host": "α-Al₂O₃", "formula": "Al2O3", "space_group": "R-3c", "defect": "Hf on a site of Al next to an interstitial O", "symbol": "Hf_Al–O_i", "level": "(+1/0)", "method": "Every value is calculated by DFT, and not measured, in our plane-wave PAW DFT code. Each is under its method's name: the screened hybrid HSE06; DD-r²SCAN, which is r²SCAN with a share of 1/ε∞ = 0.322 of unscreened exact exchange; the middle-range hybrid HISS; or plain r²SCAN, whose gap is too narrow. The cell has 190 sites, on r²SCAN's lattice, with one mean-value k-point and smooth cutoffs centred on 510 eV (HSE06 and HISS) and 540 eV (DD-r²SCAN and r²SCAN). Each charge's start came from a search of many sites, shapes and spins in r²SCAN and HSE06, on an earlier build. HSE06 relaxed those starts. To find two states that a downhill path joins, one charge's structure is then given the other charge and relaxed. Each method relaxed both states at those spins, and followed each along the line through the minima, with closed shells kept unpolarised. Lower electronic states were searched for at both minima's structures, and not at the other points. The points take a looser SCF tolerance than the default, which moved a test's energy by under 0.2 meV. Where the carrier leaves its orbital on the defect, the difference of the two curves is extended as a straight line. Levels have Kumagai and Oba's correction (Phys. Rev. B 89, 195205), and count from that method's own band edges. The ions beyond the cell are added, as a second vibration that a point charge displaces, to the relaxation energies, Huang–Rhys factors, light, barriers and cross-sections. Cross-sections follow Alkauskas, Yan and Van de Walle (Phys. Rev. B 90, 075202), on each method's anharmonic curves. All take HSE06's electron–phonon coupling with the bands within 26 meV of the edge, uncorrected for the cell's charge, and a point charge's Sommerfeld factor at HSE06's harmonic mean mass. That analysis is by our own code. There is no spin–orbit coupling, dispersion term, vibrational entropy or narrowing of the gap by vibrations.", "lab_check": {"result": "This kind missed most of the marks that were set before it was compared with measurements. Only its levels passed. The figures are HSE06's, mostly for Si, Ge and GaN, and no gate oxide or silicon nitride was checked.", "levels": "Passed in HSE06 and DD-r²SCAN, and missed in the other two. 55 of 57 were found, and missed by 0.13 eV on average (10% of the gap), and by up to 0.67. DD-r²SCAN's missed by 0.13, HISS's by 0.18 and r²SCAN's by 0.28. Differences within a host missed by 0.14 eV, which is 90% of their mean size, though those over 0.2 eV had the right sign in 93% of pairs. The only three in oxides (Ga₂O₃ and ZnO) were all about 0.4 eV too shallow (34 to 71% of their depth). HSE06's gaps of GaN and AlN are 8% too narrow, and the other hybrids' 5 to 16% too wide. Oxides' gaps may be further off.", "relaxation_energies": "Missed. 20 were too large by 0.17 eV on average (53% of the measured mean), as an offset and not a factor, and the other hybrids' were larger still. In GaN about 0.07 eV of that comes from how the measured ones are defined. Changes within a host were good to 28%, and those over 0.1 eV had the right sign in 96% of pairs. Ten phonon energies were 37% too low, largely as they leave out the ions beyond the cell.", "light": "Missed. All 16 energies were too low, by 0.45 eV on average (17%; DD-r²SCAN's missed by 12% and HISS's by 11%) and by up to 1.3 in ZnO, though changes over 0.2 eV within a host all had the right sign. Ten widths in GaN were within 11% on average, but their order was unreliable.", "cross_sections": "Missed badly. 30 of 44 got a value. The 16 that release under three times their relaxation energy were off by a median factor of 10, and by up to 10⁵. The other 14 were off by a median factor of about 6,000, and by up to 10¹⁰ or more, nearly all too low, as were all 7 at attractive centres.", "barriers": "Missed. The cross-sections' own had a value for only 11, which missed by 0.02 eV on average, or as much as their size. Of the 16 classical barriers on the curves, 8 were under 0.1 eV, and the rest were 0.12 to 2.3 eV. So a high barrier or a small cross-section here doesn't show that the real capture is slow."}, "known_error": "A random sample, of 69 levels of 25 defects, was repeated in HSE06 in a cell about twice as large, at one k-point. In gaps over 2 eV the levels moved by 0.3% of the gap on average, the relaxation energies by 1.5% of their mean and the barriers by 5% of theirs. In narrower gaps those were 1.3%, 7% and 27%, the last mostly in a few cases. Cross-sections typically moved under twofold, but at worst by over 10⁵ (in Ge). By the later, fuller set of those repeats, about one in nine distances between the minima, and one in seven Huang–Rhys factors, moved by 10% or more. Searching 26 crossings in all coordinates changed their barriers by about 20% of their mean, and lowered 5 by over 0.1 eV. In a small cell, VASP's HSE06 repeated 172 sums of the two relaxation energies to 0.3% of their mean in the wider gaps, and to 0.5% in the narrower. In one more it ended in another electronic state, and was 55% higher. A barrier that rests on an extended curve is rough. Searching 61 defects again, with three times the random moves, found a lower state at 7 of their 183 stable charges (4%).", "definitions": "Q is the mass-weighted distance along the straight line from the higher charge's minimum (x = 0) to the lower's (x = 1). A charge's relaxation energy is its energy at the other's structure above its own minimum. Its phonon energy is from the cell's curvature along Q about that minimum, and its Huang–Rhys factor counts the phonons in its relaxation. A barrier on the curves is the least classical energy at which the two states meet, with the carrier at its band's edge. Tunnelling or a crossing off the line can make a real activation energy far lower, and a repulsive centre's field adds to it. Marcus's is (released − λ)²/4λ, for the mean relaxation energy λ, where the two are within twofold. A capture is inverted if it releases more than the final charge's relaxation energy. Light's energies are vertical ones, between the level and that band's edge. They're given where they lie in the gap and both charges keep the carrier on the defect, and don't show that it glows. A width is at half height, for a Gaussian. It takes one vibration along the line for all those in the cell, and so is narrower than they would give wherever soft and stiff ones both take part. A cross-section is for direct capture by many phonons alone, into one final structure, and is the coefficient over √(3kT/m), with the density-of-states mass. It leaves out capture through excited or hydrogen-like states, other vibrations, Auger capture and light, so a real one can be far larger. The carrier is taken to be in its band, though many oxides trap holes by themselves. A host's atom between the sites, with an empty site beside it, has sometimes just swung aside by about 1 Å, with its bonds whole. A small v is a vacancy.", "notes_with_values_in_HSE06_unless_they_name_another_method": ["Some of these results are doubtful; see the notes after them."], "band_gap_eV": {"HSE06": 8.11, "DD-r²SCAN": 10.15, "HISS": 9.45, "r²SCAN": 7.15}, "level_above_valence_band_eV": {"HSE06": 3.51, "DD-r²SCAN": 4.5, "HISS": 4.21, "r²SCAN": 2.51}, "distance_between_the_minima_u½Å": {"HSE06": 2.39, "DD-r²SCAN": 2.44, "HISS": 2.49, "r²SCAN": 2.31}, "longest_move_of_an_atom_Å": {"HSE06": 0.32, "DD-r²SCAN": 0.33, "HISS": 0.35, "r²SCAN": 0.29}, "part_of_each_relaxation_energy_from_ions_beyond_the_cell_eV": 0.39, "states": [{"charge": 1, "net_spin_μB": 0, "structure_in_HSE06": "One O lies between the sites, with 1 O at 1.42 Å, 2 Al at 1.85 to 2.08 Å and 1 Hf at 2.29 Å. One Hf lies on a 6-fold site of Al, with 7 O at 1.99 to 2.29 Å. Those two atoms are 2.29 Å apart.", "relaxation_energy_eV": {"HSE06": 2.89, "DD-r²SCAN": 3.25, "HISS": 3.36, "r²SCAN": 2.33}, "phonon_energy_meV": {"HSE06": 75, "DD-r²SCAN": 77, "HISS": 78, "r²SCAN": 70}, "Huang_Rhys_factor": {"HSE06": 37.0, "DD-r²SCAN": 41.0, "HISS": 42.0, "r²SCAN": 31.0}}, {"charge": 0, "net_spin_μB": 1, "structure_in_HSE06": "One O lies between the sites, with 4 O at 1.87 to 2.42 Å, 3 Al at 1.89 to 2.40 Å and 1 Hf at 2.08 Å. One Hf lies on a 6-fold site of Al, with 7 O at 2.00 to 2.21 Å. Those two atoms are 2.08 Å apart. Of the host's other atoms, these have drawn apart: Al–O from 1.97 to 2.57 Å.", "relaxation_energy_eV": {"HSE06": 4.24, "DD-r²SCAN": 4.48, "HISS": 4.39, "r²SCAN": 3.94}, "phonon_energy_meV": {"HSE06": 71, "DD-r²SCAN": 72, "HISS": 72, "r²SCAN": 69}, "Huang_Rhys_factor": {"HSE06": 58.0, "DD-r²SCAN": 60.0, "HISS": 59.0, "r²SCAN": 55.0}}], "electron_capture": {"reaction": "Hf_Al–O_i(+1) + e⁻ → Hf_Al–O_i(0)", "centre": "attractive", "energy_released_eV": {"HSE06": 4.61, "DD-r²SCAN": 5.65, "HISS": 5.23, "r²SCAN": 4.64}, "barrier_rests_on_an_extended_curve_in": "HSE06, DD-r²SCAN, HISS and r²SCAN", "barrier_on_the_curves_eV": {"HSE06": 0.0, "DD-r²SCAN": 0.04, "HISS": 0.0, "r²SCAN": 0.04}, "Marcus's_barrier_eV": {"HSE06": 0.08, "DD-r²SCAN": 0.21, "HISS": 0.12, "r²SCAN": 0.18}, "emitted_light_eV": {"HSE06": 0.37, "DD-r²SCAN": 1.17, "HISS": 0.84, "r²SCAN": 0.7}, "absorbed_light_that_frees_the_carrier_eV": {"HSE06": 7.5, "DD-r²SCAN": 8.9, "HISS": 8.6, "r²SCAN": 6.97}, "doubts_on_the_cross_section": "An attractive centre often captures much faster through its hydrogen-like states.", "direct_multiphonon_cross_section_at_300_K_cm²": {"HSE06": 1.1e-15, "DD-r²SCAN": 5.2e-16, "HISS": 1.1e-15, "r²SCAN": 5.6e-16}, "its_range_among_the_hybrids_in_decades": 0.3, "in_HSE06": {"coupling_eV_per_u½Å": 0.0062, "coupling_taken_at": "Hf_Al–O_i(0)", "Sommerfeld_factor_at_300_K": 10.0, "coefficient_at_300_K_cm³_per_s": 2.1e-08, "cross_section_cm²": {"150 K": 2.3e-15, "450 K": 6.8e-16}, "its_activation_energy_near_300_K_eV": -0.03}}, "hole_capture": {"reaction": "Hf_Al–O_i(0) + h⁺ → Hf_Al–O_i(+1)", "centre": "neutral", "energy_released_eV": {"HSE06": 3.51, "DD-r²SCAN": 4.5, "HISS": 4.21, "r²SCAN": 2.51}, "barrier_on_the_curves_eV": {"HSE06": 0.07, "r²SCAN": 0.01}, "Marcus's_barrier_eV": {"HSE06": 0.0, "DD-r²SCAN": 0.03, "HISS": 0.01, "r²SCAN": 0.03}, "emitted_light_eV": {"HSE06": 0.61, "DD-r²SCAN": 1.25, "HISS": 0.85, "r²SCAN": 0.18}, "its_width_at_0_K_eV": {"DD-r²SCAN": 0.89}, "absorbed_light_that_frees_the_carrier_eV": {"HSE06": 7.75, "DD-r²SCAN": 8.98, "HISS": 8.6, "r²SCAN": 6.45}, "doubts_on_the_cross_section": "In HSE06 and HISS the curves cross close to the minimum at which the coupling was taken, where a coupling that is linear in the move vanishes, so the cross-section may be off tenfold or more, mostly by being too small.", "direct_multiphonon_cross_section_at_300_K_cm²": {"HSE06": 3.9e-16, "DD-r²SCAN": 3.6e-17, "HISS": 2.4e-16}, "its_range_among_the_hybrids_in_decades": 1.0, "in_HSE06": {"coupling_eV_per_u½Å": 0.099, "coupling_taken_at": "Hf_Al–O_i(0)", "Sommerfeld_factor_at_300_K": 1.0, "coefficient_at_300_K_cm³_per_s": 3.1e-09, "cross_section_cm²": {"150 K": 4.8e-16, "450 K": 4e-16}, "its_activation_energy_near_300_K_eV": 0.0}}, "agreement_between_methods": {"the_level_lies": {"in the gap's lower half": "HSE06, DD-r²SCAN, HISS and r²SCAN"}, "the_lower_barrier_on_the_curves_is": {"the electron's": "HSE06, DD-r²SCAN and HISS", "neither, within 0.05 eV or both too high": "r²SCAN"}, "the_electron's_capture_is": {"inverted": "HSE06, DD-r²SCAN, HISS and r²SCAN"}, "the_hole's_capture_is": {"inverted": "HSE06, DD-r²SCAN, HISS and r²SCAN"}, "range_of_λ_among_the_hybrids_as_percent_of_its_mean": 8}, "atoms_in_HSE06": {"orbital_that_takes_the_carrier": "By Löwdin's projections at x = 0.5 and one k-point, which can make like atoms differ, it has 44% on O2 (mostly p) and 40% on O1 (mostly p), and 1% on the half of the atoms that is furthest from the defect.", "bonds_and_near_distances_that_change_most_Å_from_+1_to_0": ["O1–O2 1.425 → 1.875", "Al4–O2 2.134 → 1.912", "O1–Hf1 2.288 → 2.082", "O1–Al2 2.084 → 1.889", "Al2–O10 1.881 → 2.024", "Al3–O11 1.873 → 1.972"], "columns": "atom | place at x = 0, in Å from the defect's middle | move to x = 1, in Å | moments at x = 0 and 1, in μB | Bader charges likewise", "nearest_atoms": ["Hf1 | 0.07 -0.54 1.01 | 0.02 0.02 -0.01 | 0.00 0.03 | 2.74 2.71", "O1 | -0.07 0.54 -1.01 | 0.05 -0.21 0.11 | 0.00 0.37 | -0.87 -1.28", "O2 | -1.01 0.75 -2.06 | -0.10 0.19 -0.23 | 0.00 0.49 | -0.91 -1.26", "Al1 | 0.18 2.26 -0.37 | -0.01 -0.09 -0.05 | 0.00 0.00 | 2.59 2.59", "O3 | 0.92 -2.20 0.34 | 0.00 -0.01 0.00 | 0.00 0.00 | -1.60 -1.60", "O4 | 1.25 1.00 0.54 | 0.04 0.05 0.07 | 0.00 0.03 | -1.57 -1.58", "O5 | -1.83 -0.53 0.39 | -0.01 -0.02 0.05 | 0.00 0.00 | -1.60 -1.61", "Al2 | 0.16 -0.69 -2.67 | -0.04 0.11 0.13 | 0.00 0.01 | 2.60 2.60", "O6 | -0.68 0.69 2.58 | 0.00 0.00 0.01 | 0.00 0.00 | -1.64 -1.64", "O7 | -0.62 -1.90 2.55 | 0.00 -0.01 0.01 | 0.00 0.00 | -1.65 -1.66", "O8 | 1.59 -0.58 2.58 | 0.01 0.00 0.02 | 0.00 0.00 | -1.65 -1.65", "Al3 | -2.50 0.74 -0.90 | 0.12 0.02 -0.06 | 0.00 0.01 | 2.59 2.59", "Al4 | 0.12 2.18 -3.16 | -0.06 -0.02 0.00 | 0.00 0.01 | 2.58 2.58", "O9 | -1.55 2.25 -3.96 | -0.02 0.07 -0.09 | 0.00 0.04 | -1.72 -1.70", "O10 | 0.85 -1.89 -3.95 | -0.02 0.01 0.02 | 0.00 0.00 | -1.73 -1.72", "O11 | -3.83 0.81 0.41 | 0.02 -0.01 -0.02 | 0.00 0.00 | -1.73 -1.72"]}, "curves_in_HSE06": {"columns": "x | Q in u½Å | the cell's energy in eV above its own minimum, of Hf_Al–O_i(+1) | of Hf_Al–O_i(0). Brackets mark a point that the curve leaves out, as one charge's electrons are changing their state there or before it, and a dash one that wasn't obtained.", "points": ["-0.72 | -1.72 | 2.617 | –", "-0.55 | -1.31 | 1.422 | –", "-0.37 | -0.89 | 0.623 | –", "-0.21 | -0.49 | 0.177 | (4.311)", "0.00 | 0.00 | 0.000 | (3.847)", "0.25 | 0.60 | 0.217 | 2.257", "0.50 | 1.19 | 0.782 | 0.956", "0.75 | 1.79 | 1.577 | 0.226", "1.00 | 2.39 | 2.497 | 0.000", "1.19 | 2.85 | 3.244 | 0.123", "1.43 | 3.42 | 4.185 | 0.580", "1.68 | 4.02 | (5.236) | 1.379", "1.96 | 4.68 | (6.534) | 2.584"]}, "host_crystal": {"primitive_cell_Å": ["-4.7596 0.0000 0.0000", "2.3798 -4.1219 0.0000", "-2.3798 1.3740 4.3321"], "supercell_matrix": [[-2, -3, -1], [0, 2, -1], [3, 0, -1]], "nearest_image_Å": 12.7, "means_over_directions_in_r²SCAN": {"optical_permittivity": 3.1, "static_permittivity": 10.1, "mean_longitudinal_optical_phonon_meV": 108}, "masses_of_one_band_and_valley_in_HSE06": {"electron": {"density_of_states": 0.38, "harmonic_mean": 0.38}, "hole": {"density_of_states": 2.1, "harmonic_mean": 0.9}}}, "notes_on_the_results": {"notes_with_values_in_HSE06_unless_they_name_another_method": ["This Hf_Al–O_i(+1) lies 0.14 eV above the lowest that was found at that charge, and so is metastable. The level between the two charges' lowest states is at 3.64 eV from the valence band's edge.", "At the other charge's structure Hf_Al–O_i(+1) has a lower electronic state than the one whose values are given: by 0.06 eV in HSE06 (net spin 0 μB), 0.28 eV in DD-r²SCAN (net spin 0 μB) and 0.19 eV in HISS (net spin 0 μB).", "Hf_Al–O_i(0) is never the lowest charge (a negative U), by at least 0.22 eV: +1 and -1 are equal at 3.43 eV from the valence band's edge.", "In HSE06, DD-r²SCAN and HISS the carrier changes its orbital on the defect between the minima. The curves keep to one orbital, so barriers beyond that change are less sure."]}, "run_times": ["HSE06 relaxation and search for lower electronic states in our DFT code, 4 runs (191 atoms): 19 to 30 s each on one H100.", "HSE06 in our DFT code: both charges' relaxations, the points of both curves, and the searches for lower electronic states (191 atoms): 172 s on one H100.", "HSE06 relaxation of the perfect supercell, and band edges in the primitive cell, in our DFT code (190 atoms): 22 s on one H200.", "HSE06 electron–phonon couplings with the band edges in our DFT code (191 atoms): 111 s on one H100.", "DD-r²SCAN in our DFT code: both charges' relaxations, the points of both curves, and the searches for lower electronic states (191 atoms): 247 s on one H100.", "DD-r²SCAN relaxation of the perfect supercell, and band edges in the primitive cell, in our DFT code (190 atoms): 14 s on one H200.", "HISS in our DFT code: both charges' relaxations, the points of both curves, and the searches for lower electronic states (191 atoms): 312 s on one H100.", "HISS relaxation of the perfect supercell, and band edges in the primitive cell, in our DFT code (190 atoms): 28 s on one H200.", "r²SCAN in our DFT code: both charges' relaxations, the points of both curves, and the searches for lower electronic states (191 atoms): 640 s on 32 vCPUs (AMD EPYC 9755).", "r²SCAN relaxation of the perfect supercell, and band edges in the primitive cell, in our DFT code (190 atoms): 12 s on 32 vCPUs (AMD EPYC)."]}